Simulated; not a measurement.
{"formula": "SrAu2ZnSn", "space_group": "I-4m2", "property": "surface energy and work function", "of": {"face": "(0 0 1)", "terminations": ["half a plane of Au, with Sr at 1.38 Å beneath it as cut", "half a plane of Au, with ZnSn at 1.57 Å beneath it as cut"]}, "method": {"name": "r²SCAN on a slab", "program": "dft", "known_error": "In our r²SCAN tests, work functions were 0.2 eV too low on average and up to 0.7 (37 faces of 16 crystals), and five elements' mean surface energies within 21% of measurement; compounds' are untested."}, "notes": ["The surface stress is rough: in our test on one face of a metal, it went from 0.8 to 1.9 N/m with the mesh and the thickness.", "The cut leaves half of one plane on each side, and a face that ends in a whole plane can have very different values.", "The cut breaks 10.2 Sr–Au (3.42 Å), 10.2 Sr–Sn (3.69 Å), 10.2 Sr–Zn (3.69 Å), 5.1 Au–Sn (2.72 Å), 5.1 Au–Zn (2.72 Å) and 2.5 Au–Au (2.75 Å) bonds per nm², for the two new faces together.", "The slab's two sides differ, so its energy and stress are their means, and any pair of numbers is in the order of the terminations.", "The slab is bare and stoichiometric. A learned potential (PET-OMat) chose its cut and starting positions, from which r²SCAN relaxed it, with its middle held. A reconstruction may have been missed, and no other thickness was tried.", "The values leave out spin–orbit coupling."], "values": {"mean_surface_energy_J_per_m2": 0.86, "work_function_eV": [3.43, 4.62], "mean_tensile_surface_stress_averaged_over_directions_N_per_m": 0.3, "outer_atoms_move_out_from_slab_middle_A": [{"Au": -0.11}, {"Au": -0.85}]}, "structure": {"cell": {"a": 4.431, "c": 11.805}, "sites": [["Sr", "2a", 0, 0, 0], ["Au", "4e", 0, 0, 0.3835], ["Zn", "2c", 0, 0.5, 0.25], ["Sn", "2d", 0, 0.5, 0.75]], "relaxed_in": "r²SCAN", "starting_structure": "a calculated one from the Alexandria database", "slab": {"atoms": 30, "thickness_A": 17.7, "surface_cell": {"a": 6.27, "b": 6.27, "gamma": 90.0}}}, "ground_state": {"method": "r²SCAN", "program": "dft", "energy_above_hull_meV_per_atom": 39, "magnetic_order": "none"}, "notes_on_the_results": {"notes": ["Another cut of this face gives 0.95 J/m², as the mean of its two sides."]}, "run_times": {"this_property": ["The learned potential PET-OMat, first guess at the structure, which DFT may not use (5 atoms): 6 s on 4 vCPUs (AMD EPYC).", "The learned potential PET-OMat, screening and relaxations of candidate slabs, 3 runs (at most 112 atoms): from 27 s (1 face) to 3.2 min (13 faces) on 16 vCPUs (AMD EPYC), summing to 4.1 min.", "r²SCAN relaxation in a fixed cell, 5 runs (cell with vacuum): from 34 s (15 atoms, 81 k-points, 4 steps) to 4.4 min (40 atoms, 30 k-points, 6 steps) on 16 vCPUs, summing to 10 min.", "r²SCAN single point, 7 runs: from 40 s (15 atoms, 169 k-points, cell with vacuum) to 3.7 min (40 atoms, 63 k-points, cell with vacuum) on 16 vCPUs (Intel Xeon), summing to 13 min.", "r²SCAN single point, 3 runs (5 atoms): from 92 s (1,859 k-points) to 3.0 min (1,944 k-points) on 4 vCPUs (Intel Xeon), summing to 6.7 min.", "Together these used 7.8 vCPU-hours.", "These runs were for 5 cuts of its faces together."]}}